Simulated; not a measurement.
{"formula": "Sc2CoAu", "space_group": "P4/mmm", "property": "magnetic ground state among collinear orders", "method": {"name": "r²SCAN", "program": "dft", "known_error": "On metals of V to Ni other than oxides and halides in our tests, it told rightly whether a magnet has a net moment or is an antiferromagnet in 82 of 96, made strong magnets' net moments 14% too large on average, and gave moments to 13 of 22 that have no magnetic order. Its competing phases and elements may have used any of our builds. Put on one zero, their energies agreed within 0.13 meV per atom in nine of ten, but about one magnetic run in fifty ended in another state."}, "notes": ["The moments are spins alone, and a site's is that within a sphere whose radius is about 0.4 of its atom's shortest bond.", "The values with spin–orbit coupling rest on a further run, with no atom moved and the spins started along c. All the others leave it out.", "Plain r²SCAN's moments in the antiferromagnetic metals that we tested were about right where the measured ones are large, but 1 to 2 μB too high where those are about 2 μB or less. Plain r²SCAN also gives moments, small or large, to many metals that have no magnetic order."], "caution": "Some of these results are doubtful; see the notes after them.", "values": {"magnetic_order": "antiferromagnetic", "kind_of_order_is_decided_in_this_method": true, "net_moment_μB_per_formula_unit": 0.0, "site_moments_μB": {"Sc": [0.18, -0.18], "Co": [1.47, -1.47]}, "with_spin_orbit": {"sizes_of_spin_moments_μB": {"Sc": 0.18, "Co": 1.46}}, "without_it_on_the_same_k_points": {"sizes_of_spin_moments_μB": {"Sc": 0.18, "Co": 1.46}}, "list_of_orders": [{"order": "parallel spins", "energy_meV_per_magnetic_atom": 0}, {"order": "spins opposed in none of the Co–Co pairs at 3.29 Å and half at 6.50 Å", "energy_meV_per_magnetic_atom": 5.7}, {"order": "the ground state's order (spins opposed in none of the Co–Co pairs at 3.29 Å and all at 6.50 Å)", "energy_meV_per_magnetic_atom": 16.5}, {"order": "spins opposed in half of the Co–Co pairs at 3.29 Å and none at 6.50 Å", "energy_meV_per_magnetic_atom": 101}, {"order": "spins opposed in all of the Co–Co pairs at 3.29 Å and none at 6.50 Å", "energy_meV_per_magnetic_atom": 165}]}, "structure": {"cell": {"a": 3.232, "c": 6.707}, "sites": [["Sc", "2g", 0, 0, 0.2288], ["Co", "1c", 0.5, 0.5, 0], ["Au", "1d", 0.5, 0.5, 0.5]], "relaxed_in": "r²SCAN", "starting_structure": "a calculated one from the Alexandria database"}, "ground_state": {"method": "r²SCAN", "program": "dft", "energy_above_hull_meV_per_atom": 0}, "notes_on_the_results": {"notes": ["By their coarse meshes of k-points, the list's energies can be several meV off.", "Spins are parallel out to 6.46 Å, and opposed in all of the Co–Co pairs at 6.71 Å and in none at 7.23 Å. The spins form alternating (001) layers, 6.7 Å apart.", "This is the lowest state found from eight collinear starts. The list's distances and energies, per Co, are from rougher runs with fewer k-points, on the structure relaxed from parallel spins. With the two compared states relaxed and with the full k-points, this state lies 11.0 meV per Co below parallel spins. The list leaves out further states, from +120 up.", "This order ends lower than in the list, after a relaxation that strains the crystal by up to 3.1%."]}}